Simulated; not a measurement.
{"formula": "Sr2ZrPt4Sn3", "space_group": "P-4m2", "property": "plasma frequency and Fermi velocity", "method": {"name": "r²SCAN", "program": "The DFT code and BoltzTraP2 26.3.1", "known_error": "In our tests on 28 metals, its plasma frequencies missed the measured ones by 13% in the median and were mostly too high, most of all in the magnets Fe and FeSn, at 1.7 and 2.6 times the measured."}, "notes": ["BoltzTraP2 interpolated the bands from 228 irreducible k-points. The sums over the Fermi surface are at 300 K, without spin–orbit coupling. The plasma frequency is Drude's, unscreened. All electrons are taken to have one mean free path λ, which isn't calculated. Correlations that make electrons heavier are left out."], "structure": {"cell": {"a": 4.596, "c": 10.978}, "sites": [["Sr", "2g", 0, 0.5, 0.264], ["Zr", "1a", 0, 0, 0], ["Pt", "1c", 0.5, 0.5, 0.5], ["Pt", "1d", 0, 0, 0.5], ["Pt", "2g", 0, 0.5, 0.8653], ["Sn", "1b", 0.5, 0.5, 0], ["Sn", "2g", 0, 0.5, 0.6245]], "relaxed_in": "r²SCAN", "starting_structure": "a calculated one from the Alexandria database"}, "values": {"plasma_frequency_eV": 3.14, "rms_fermi_velocity_1e5_m_per_s": 3.97, "resistivity_times_mean_free_path_1e-16_ohm_m2": 21.8, "lowest_plasma_frequency_eV": 1.49, "highest_plasma_frequency_eV": 3.69, "resistivity_times_mean_free_path_along_best_axis_1e-16_ohm_m2": 16.2, "resistivity_times_mean_free_path_along_worst_axis_1e-16_ohm_m2": 71.2}, "ground_state": {"method": "r²SCAN", "program": "dft", "energy_above_hull_meV_per_atom": 101, "magnetic_order": "none"}, "notes_on_the_results": {"notes": ["The plasma frequency is 3.69 eV in the ab plane and 1.49 along c, with a root mean square of 3.14. On their own k-mesh, these sums have 0.55 states per eV and atom at the Fermi level.", "The resistivity times λ is 16.2 × 10⁻¹⁶ Ω m² in the ab plane and 71.2 along c, with a harmonic mean of 21.8."]}, "run_times": {"this_property": ["r²SCAN single point with band energies (10 atoms, 196 k-points, bands at 40 k-points): 56 s on 4 vCPUs (Intel Xeon).", "r²SCAN single point with band energies, 4 runs (10 atoms, 196 k-points): from 14 s (bands at 98 k-points) to 64 s (bands at 320 k-points) on 16 vCPUs (Intel Xeon), summing to 2.6 min.", "BoltzTraP2, band interpolation and Boltzmann transport, 3 runs (10 atoms, 6 bands): from 3 s (228 irreducible k-points) to 4 s (98 irreducible k-points) on 4 vCPUs (AMD EPYC), summing to 11 s.", "Together these used 47 vCPU-minutes."]}}